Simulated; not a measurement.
{"material": "amorphous Nd₀.₇P₀.₃O₁.₈ on GaN", "family": "amorphous insulators on GaN and silicon carbide", "design": {"channel": "GaN", "host": "Nd", "guest": "P", "share": 0.3, "nitrogen": 0}, "what": "one cell of amorphous Nd₀.₇P₀.₃O₁.₈", "formula": "Nd25O65P11", "method": "Quenched from the melt with the learned potential PET-MAD, which also gave the vibrations, and relaxed with its cell in r²SCAN (our DFT code). The gap with vibrations is from one snapshot, so its difference from the gap at rest is noisy. A gap is at Γ. It passes over one filled level for every 20 anions, and up to as many empty ones that are spread over fewer than ten atoms. The optical permittivity is from r²SCAN in VASP.", "check_against_measurements": {"summary": "Barriers for holes were compared with 18 photoemission values from three groups, mostly of simple oxides on GaN. A change of insulator within one group's values was 0.63 eV off, against 1.03 eV for predicting no change, but among the metal oxides alone it was hardly better than predicting no change. Barriers for electrons failed the same check (1.6 eV off, no better than no change), and oxynitrides, the interface's own dipole and the other properties are unchecked.", "properties": {"barrier for holes": {"bar": "missed, with an error in a change of 0.63 eV, where 0.5 was allowed and predicting no change gives 1.03", "least_change_taken_as_resolved": "0.65 eV"}}, "failed": {"barrier for electrons": "an error in a change of 1.63 eV, against a bar of 0.50 and 1.60 for predicting no change"}}, "known_limit": "Against 12 measured cases on GaN and SiC, ten of this method's conduction edges were within about 0.8 eV, as often high as low. MgO's was about 3 eV too low, and that of an oxide of Al and Ti 1.5 eV too high. So a change in the barrier for electrons between insulators was no better than predicting none. Where our DFT code holds a lanthanide's 4f shell in the core, it uses pslibrary's PAW files with an added f projector. That projector was set by agreement with VASP, so a repeat in VASP isn't wholly independent.", "caveats": ["The learned potential treated Nd as La. DFT has Nd with its 4f shell in the core, so the edges leave out any 4f levels.", "By our own rule, a cell is partly crystallised if its cations' strongest Bragg peak is over half a perfect crystal's. Glassy ones have 0.15 to 0.4 of it, and some lie between.", "The hybrid's gaps of these glasses can miss those of real films by about 2 eV either way. Silica's is 9.9 eV against a measured 8.9 (Afanas'ev and Stesmans, 2000), and MgO's barriers on GaN are 2.3 eV for holes and 0.1 for electrons, against a measured 1.2 and 2.8 (Supardan and colleagues, 2019)."], "quench_ps": 13.8, "partly_crystallised": false, "density_g_cm3": 5.63, "optical_permittivity_zz": 3.473, "gap_ev": {"r2scan": 4.534, "hse06": 5.551, "dielectric_dependent_pbe0": 6.657, "dielectric_dependent_pbe0_with_vibrations": 6.148}, "cations": {"Nd": {"anions_around": 7.44, "median_bond_angstrom": 2.47}, "P": {"anions_around": 4.0, "median_bond_angstrom": 1.538}}, "largest_force_left_ev_angstrom": 0.037, "structure_from_learned_potential": {"lattice_angstrom": [[11.637, 0.0, 0.0], [0.0, 11.637, 0.0], [0.0, 0.0, 11.637]], "sites_fractional": [["O", 0.1157, 0.1715, 0.3247], ["O", 0.97, 0.1226, 0.9197], ["O", 0.5396, 0.5841, 0.17], ["O", 0.4369, 0.1704, 0.3617], ["P", 0.5147, 0.7127, 0.1966], ["O", 0.0372, 0.9514, 0.3849], ["O", 0.7215, 0.187, 0.6354], ["O", 0.1986, 0.8472, 0.5375], ["O", 0.5113, 0.9768, 0.438], ["Nd", 0.512, 0.5151, 0.6206], ["Nd", 0.5192, 0.8205, 0.7701], ["O", 0.5757, 0.7838, 0.1017], ["O", 0.3383, 0.111, 0.6079], ["Nd", 0.6341, 0.2294, 0.4526], ["O", 0.794, 0.8734, 0.2722], ["O", 0.8498, 0.2477, 0.3346], ["Nd", 0.9293, 0.4861, 0.209], ["O", 0.2406, 0.3136, 0.2234], ["O", 0.1102, 0.5555, 0.1388], ["O", 0.2031, 0.6306, 0.8569], ["Nd", 0.042, 0.0194, 0.2058], ["P", 0.7976, 0.2156, 0.2193], ["O", 0.8083, 0.3155, 0.1303], ["Nd", 0.2972, 0.5223, 0.1761], ["O", 0.9178, 0.1235, 0.5735], ["Nd", 0.8587, 0.6277, 0.6795], ["Nd", 0.369, 0.7995, 0.4395], ["P", 0.7959, 0.0814, 0.6], ["O", 0.3828, 0.7226, 0.206], ["O", 0.3556, 0.1536, 0.822], ["P", 0.2569, 0.5548, 0.4506], ["O", 0.8992, 0.5312, 0.015], ["O", 0.3145, 0.9554, 0.7566], ["P", 0.3348, 0.646, 0.8861], ["Nd", 0.3572, 0.3568, 0.8764], ["O", 0.3557, 0.7713, 0.9139], ["Nd", 0.7392, 0.662, 0.974], ["Nd", 0.6016, 0.3944, 0.142], ["P", 0.7521, 0.4988, 0.4344], ["P", 0.4329, 0.037, 0.3525], ["O", 0.5478, 0.1376, 0.0227], ["Nd", 0.6538, 0.9878, 0.1176], ["O", 0.3589, 0.5557, 0.978], ["O", 0.0558, 0.665, 0.638], ["P", 0.8594, 0.7916, 0.1936], ["Nd", 0.3718, 0.1643, 0.1328], ["Nd", 0.685, 0.8262, 0.4632], ["Nd", 0.9609, 0.3287, 0.5184], ["O", 0.1548, 0.3432, 0.8795], ["O", 0.7491, 0.3928, 0.514], ["O", 0.8179, 0.6676, 0.2044], ["O", 0.8553, 0.7715, 0.5377], ["O", 0.9127, 0.7192, 0.8545], ["O", 0.5177, 0.7727, 0.5808], ["O", 0.4208, 0.3558, 0.086], ["O", 0.7618, 0.317, 0.8666], ["O", 0.0648, 0.3798, 0.3302], ["O", 0.4099, 0.6181, 0.7801], ["O", 0.2045, 0.6475, 0.3725], ["O", 0.5079, 0.035, 0.7226], ["Nd", 0.3105, 0.2955, 0.5044], ["Nd", 0.8943, 0.9288, 0.8593], ["O", 0.6425, 0.4719, 0.9568], ["O", 0.9568, 0.4363, 0.6894], ["P", 0.116, 0.2843, 0.2548], ["O", 0.5053, 0.355, 0.5144], ["O", 0.3091, 0.9952, 0.3672], ["O", 0.74, 0.0323, 0.4907], ["O", 0.6646, 0.2017, 0.2384], ["O", 0.7079, 0.4621, 0.3152], ["O", 0.6782, 0.7291, 0.8034], ["O", 0.084, 0.8792, 0.939], ["O", 0.6811, 0.5938, 0.493], ["O", 0.9915, 0.7953, 0.2123], ["O", 0.4737, 0.0093, 0.2284], ["O", 0.7037, 0.9753, 0.9303], ["O", 0.8811, 0.5331, 0.4245], ["O", 0.2051, 0.0741, 0.0862], ["O", 0.8417, 0.8304, 0.0663], ["Nd", 0.1558, 0.0623, 0.8938], ["Nd", 0.1628, 0.8042, 0.7289], ["O", 0.5588, 0.3436, 0.8046], ["O", 0.7854, 0.9969, 0.7003], ["O", 0.062, 0.9701, 0.7186], ["O", 0.3325, 0.6151, 0.5412], ["Nd", 0.0292, 0.7611, 0.4441], ["O", 0.1682, 0.4771, 0.5075], ["Nd", 0.9641, 0.3167, 0.9448], ["Nd", 0.0479, 0.6909, 0.0051], ["P", 0.3789, 0.066, 0.7236], ["Nd", 0.6432, 0.1363, 0.8415], ["O", 0.3364, 0.4778, 0.3778], ["O", 0.041, 0.2737, 0.1461], ["O", 0.5591, 0.7505, 0.3159], ["O", 0.3369, 0.3999, 0.6834], ["Nd", 0.1197, 0.0475, 0.536], ["O", 0.1308, 0.2506, 0.5765], ["O", 0.8422, 0.1024, 0.1688], ["P", 0.6692, 0.4078, 0.8427], ["Nd", 0.1422, 0.4787, 0.7118], ["O", 0.698, 0.4956, 0.7508]]}, "structure_after_r2scan": {"lattice_angstrom": [[11.6, -0.119, 0.477], [-0.119, 11.653, -0.058], [0.477, -0.058, 10.902]], "sites_fractional": [["O", 0.0548, 0.1815, 0.2908], ["O", 0.9519, 0.1441, 0.8987], ["O", 0.5819, 0.6012, 0.1582], ["O", 0.4396, 0.1918, 0.3097], ["P", 0.5082, 0.7115, 0.1653], ["O", 0.0811, 0.9366, 0.359], ["O", 0.7364, 0.1704, 0.6272], ["O", 0.2093, 0.8422, 0.5321], ["O", 0.5211, 0.0123, 0.3926], ["Nd", 0.521, 0.476, 0.6324], ["Nd", 0.5669, 0.8334, 0.81], ["O", 0.5693, 0.7894, 0.0612], ["O", 0.4439, 0.1652, 0.6235], ["Nd", 0.6181, 0.2016, 0.4621], ["O", 0.7565, 0.8758, 0.2564], ["O", 0.82, 0.2324, 0.3645], ["Nd", 0.9204, 0.486, 0.2339], ["O", 0.2365, 0.3022, 0.2862], ["O", 0.0796, 0.6126, 0.2172], ["O", 0.2513, 0.6075, 0.7569], ["Nd", 0.0299, 0.0117, 0.1811], ["P", 0.7956, 0.2117, 0.2287], ["O", 0.8491, 0.3071, 0.1448], ["Nd", 0.2565, 0.5243, 0.176], ["O", 0.9202, 0.0832, 0.5591], ["Nd", 0.8779, 0.62, 0.6752], ["Nd", 0.4008, 0.8255, 0.4727], ["P", 0.7929, 0.0521, 0.5917], ["O", 0.3852, 0.6845, 0.1393], ["O", 0.3477, 0.1707, 0.8466], ["P", 0.3348, 0.5664, 0.4251], ["O", 0.9052, 0.5403, 0.0278], ["O", 0.292, 0.0176, 0.7036], ["P", 0.3254, 0.6423, 0.8626], ["Nd", 0.3351, 0.374, 0.8771], ["O", 0.3517, 0.771, 0.8527], ["Nd", 0.7265, 0.6232, 0.9886], ["Nd", 0.5475, 0.3997, 0.214], ["P", 0.7411, 0.4835, 0.4599], ["P", 0.416, 0.0627, 0.3368], ["O", 0.5416, 0.1304, 0.0296], ["Nd", 0.6224, 0.9876, 0.1378], ["O", 0.2429, 0.6066, 0.9775], ["O", 0.0714, 0.638, 0.6002], ["P", 0.8369, 0.7848, 0.1988], ["Nd", 0.3549, 0.1715, 0.1007], ["Nd", 0.7078, 0.7944, 0.4595], ["Nd", 0.9296, 0.2929, 0.5426], ["O", 0.1444, 0.3575, 0.8597], ["O", 0.709, 0.3836, 0.5491], ["O", 0.8031, 0.669, 0.256], ["O", 0.8792, 0.7573, 0.5199], ["O", 0.9776, 0.7162, 0.8297], ["O", 0.5453, 0.8122, 0.6026], ["O", 0.3849, 0.3727, 0.0847], ["O", 0.7573, 0.307, 0.8625], ["O", 0.0405, 0.3804, 0.3692], ["O", 0.4359, 0.5706, 0.8501], ["O", 0.2702, 0.666, 0.3732], ["O", 0.4961, 0.0244, 0.7781], ["Nd", 0.3168, 0.2791, 0.4896], ["Nd", 0.8837, 0.8983, 0.8604], ["O", 0.6375, 0.4299, 0.0057], ["O", 0.948, 0.4198, 0.7092], ["P", 0.1057, 0.3014, 0.2721], ["O", 0.5061, 0.3603, 0.4585], ["O", 0.3108, 0.0566, 0.43], ["O", 0.7329, 0.0017, 0.4847], ["O", 0.6602, 0.2153, 0.2363], ["O", 0.7154, 0.4557, 0.3275], ["O", 0.7361, 0.74, 0.8135], ["O", 0.0517, 0.9037, 0.982], ["O", 0.6759, 0.5892, 0.5143], ["O", 0.9644, 0.8108, 0.2158], ["O", 0.4011, 0.0003, 0.2152], ["O", 0.6957, 0.9636, 0.9421], ["O", 0.8721, 0.5044, 0.4628], ["O", 0.1842, 0.0957, 0.0644], ["O", 0.8334, 0.7829, 0.0571], ["Nd", 0.1299, 0.0771, 0.8701], ["Nd", 0.1509, 0.7823, 0.7201], ["O", 0.5552, 0.3422, 0.8129], ["O", 0.7687, 0.9778, 0.7065], ["O", 0.0496, 0.95, 0.7232], ["O", 0.4132, 0.6153, 0.5197], ["Nd", 0.0662, 0.7431, 0.4075], ["O", 0.2481, 0.4742, 0.4731], ["Nd", 0.9532, 0.3364, 0.9274], ["Nd", 0.0427, 0.703, 0.0262], ["P", 0.3952, 0.0938, 0.7345], ["Nd", 0.6583, 0.1292, 0.8518], ["O", 0.4038, 0.5102, 0.3141], ["O", 0.0902, 0.3616, 0.1476], ["O", 0.519, 0.774, 0.2907], ["O", 0.3441, 0.389, 0.6699], ["Nd", 0.1182, 0.0287, 0.5318], ["O", 0.1238, 0.2464, 0.5733], ["O", 0.8287, 0.0924, 0.1784], ["P", 0.6615, 0.3959, 0.8697], ["Nd", 0.1424, 0.4573, 0.669], ["O", 0.6991, 0.5064, 0.7995]]}, "run_times": ["r²SCAN and HSE06 on the channel's crystal in our DFT code (4 atoms): 11 s on 16 vCPUs (Intel Xeon).", "melt, quench and vibrations of the glass with PET-MAD, 6 runs (101 atoms): 1,680 to 4,231 s each on 4 vCPUs (AMD EPYC).", "r²SCAN relaxation of the glass in our DFT code, 6 runs (101 atoms): 338 to 724 s each on 16 vCPUs (Intel Xeon).", "levels of the glass in our DFT code, once with HSE06 and twice with dielectric-dependent PBE0, 6 runs (101 atoms): 313 to 523 s each on 16 vCPUs (Intel Xeon).", "melt and quench of the insulator on the channel with PET-MAD, 10 runs (278 atoms): 534 to 1,595 s each on 16 vCPUs (AMD EPYC, Intel Xeon).", "r²SCAN relaxation of the stack in our DFT code, 10 runs (368 atoms): 575 to 1,674 s each on 16 vCPUs (Intel Xeon)."]}